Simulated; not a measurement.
{"formula": "CaPO3F·2H2O", "space_group": "P-1", "property": "relaxed structure and formation energy", "method": {"name": "r²SCAN+rVV10", "program": "dft", "known_error": "On layered crystals in our tests, it missed measured formation enthalpies by 0.08 eV per atom and volumes by 1.9% on average. Its competing phases and elements may have used any of our builds. Put on one zero, their energies agreed within 0.13 meV per atom in nine of ten, but about one magnetic run in fifty ended in another state."}, "notes": ["The hull is built from a list of measured and predicted phases of these elements, in the same method. Most of those were relaxed by a learned potential and then loosely by DFT, which in a few left the potential's cell as it was.", "The formation energy leaves out zero-point energy, which matters with so much hydrogen.", "A label such as H1 counts that element's sites, in the structure's order.", "Our list of phases has no other structure of this formula, so none was compared.", "The gap in r²SCAN+rVV10 is typically 20 to 30% too narrow, by our tests."], "structure": {"cell": {"a": 5.702, "b": 5.96, "c": 8.252, "alpha": 109.26, "beta": 92.33, "gamma": 113.85}, "sites": [["Ca", "2i", 0.0251, 0.3282, 0.1493], ["H", "2i", 0.1129, 0.8656, 0.3668], ["H", "2i", 0.1937, 0.7764, 0.5101], ["H", "2i", 0.2255, 0.2943, 0.4785], ["H", "2i", 0.394, 0.2122, 0.3395], ["P", "2i", 0.4445, 0.1494, 0.8469], ["O", "2i", 0.0804, 0.7103, 0.3949], ["O", "2i", 0.2528, 0.1493, 0.967], ["O", "2i", 0.2238, 0.2152, 0.3549], ["O", "2i", 0.2692, 0.6963, 0.0671], ["O", "2i", 0.3601, 0.8678, 0.7162], ["F", "2i", 0.4128, 0.3066, 0.7306]], "relaxed_in": "r²SCAN+rVV10", "before_relaxation": {"source": "a measured one from the Crystallography Open Database", "space_group": "P-1", "cell": {"a": 5.735, "b": 6.222, "c": 8.374, "alpha": 109.05, "beta": 93.26, "gamma": 114.73}, "sites": [["Ca", "2i", 0.0285, 0.3259, 0.1452], ["H", "2i", 0.1038, 0.8043, 0.3727], ["H", "2i", 0.1883, 0.7555, 0.4966], ["H", "2i", 0.2678, 0.2992, 0.45], ["H", "2i", 0.3771, 0.2056, 0.3208], ["P", "2i", 0.4378, 0.1497, 0.8505], ["O", "2i", 0.0876, 0.695, 0.3917], ["O", "2i", 0.2504, 0.1472, 0.9691], ["O", "2i", 0.2496, 0.2402, 0.3531], ["O", "2i", 0.273, 0.6889, 0.0654], ["O", "2i", 0.3567, 0.8776, 0.7267], ["F", "2i", 0.3923, 0.288, 0.7321]]}}, "values": {"formation_energy_eV_per_atom": -2.101, "energy_above_hull_meV_per_atom": 27, "cohesive_energy_eV_per_atom": 4.62, "band_gap_eV": 5.93, "gap_is_direct": false, "least_direct_gap_eV": 6.0, "density_g_per_cm3": 2.44, "volume_Å3_per_atom": 9.88, "magnetic_order": "none", "dimensions_of_bonding": 2, "is_polar": false, "nearest_neighbours_Å": {"H–O": 0.97, "P–O": 1.51, "P–F": 1.6, "Ca–O": 2.3}, "neighbours": {"Ca": "7 O at 2.30 to 2.53 Å and 1 F at 2.94 Å", "H1": "1 O at 0.98 Å, facing 1 O at 1.96 Å (O–H···O 169°)", "H2 and H4": "1 O at 0.99 Å, facing 1 O at 1.69 to 1.71 Å (O–H···O 167 to 174°)", "H3": "1 O at 0.97 Å, facing 1 O at 2.06 Å (O–H···O 130°)", "P": "3 O (2 at 1.51 and 1 at 1.52 Å) and 1 F at 1.60 Å", "O1 and O3": "2 H at 0.97 to 0.99 Å (106 to 110° apart) and 1 Ca at 2.39 to 2.41 Å", "O2 and O4": "1 P at 1.51 Å and 2 Ca at 2.30 to 2.44 Å", "O5": "1 P at 1.52 Å and 1 Ca at 2.53 Å", "F": "1 P at 1.60 Å and 1 Ca at 2.94 Å"}, "shortest_distances_of_other_pairs_Å": {"Ca–P": 3.03, "Ca–Ca": 3.75}, "lowest_mixture_of_other_formulas": [{"formula": "CaH4P2O8", "space_group": "P-1", "share_of_atoms": 0.625, "formation_energy_eV_per_atom": -2.12, "structure_is_from": "the Materials Project"}, {"formula": "H2O", "space_group": "R-3", "share_of_atoms": 0.25, "formation_energy_eV_per_atom": -1.067, "structure_is_from": "the Materials Project"}, {"formula": "CaF2", "space_group": "Fm-3m", "share_of_atoms": 0.125, "formation_energy_eV_per_atom": -4.289, "structure_is_from": "the Materials Project"}], "energy_above_that_mixture_meV_per_atom": 27}, "measured": ["Measured at an unlisted temperature: a = 5.735 Å, b = 6.222 Å, c = 8.374 Å, α = 109.05°, β = 93.26° and γ = 114.73° (Perloff, Acta Crystallographica B 28, 2183, 1972; COD 2107413). The relaxed volume is 5.1% smaller. In the measured cell, the relaxed fractional coordinates put every atom but H within 0.17 Å of its measured place, and every H within 0.39 Å. A measured place of H is often rough, above all where it was found with X-rays, which hardly see H and put it too near the atom that it is bonded to.", "Measured: volume 10.41 Å³/atom (diffraction)."], "notes_on_the_results": {"notes": ["DFT reaches this structure both by itself and after a learned potential has taken the relaxation's first steps. No distortion of lower symmetry was looked for, except any that an order of spins or orbitals brings, so the crystal may be unstable against one.", "Its volume ends 5% smaller than in the measured structure from which it began. The calculation leaves out thermal and zero-point expansion.", "Through its 7 O and 1 F, Ca shares edges with 2 Ca and 2 P, and corners with 2 P. Through its 3 O and 1 F, P shares edges with 2 Ca, and corners with 2 Ca.", "The strongest bonds, judged by their lengths, form layers, and the shortest contact between those is H–O at 1.71 Å. Between atoms other than H it is O–O at 2.69 Å.", "The formation energy is relative to fcc Ca, H₂ molecules, black P (measured enthalpies usually start from red P or else from white P, which lies higher), O₂ molecules and F₂ molecules.", "No moments survive from a start with parallel spins.", "The band gap is indirect, from a point near k = (0.12, 0.19, 0.21) to Γ. The least direct gap lies at Γ. Here k is in the reciprocal axes of the conventional cell."]}, "run_times": {"relaxation_and_ground_state": ["The learned potential PET-MAD, first guess at the structure, which DFT may not use (24 atoms): 14 s on 4 vCPUs (Intel Xeon).", "r²SCAN+rVV10 single point, 2 runs (24 atoms, 48 k-points, spin-polarised): 8 to 10 s each on 16 vCPUs (AMD EPYC).", "r²SCAN+rVV10 relaxation, 4 runs (24 atoms): from 8 s (36 k-points, 3 steps) to 19 s (48 k-points, 10 steps) on 16 vCPUs (AMD EPYC), summing to 53 s.", "r²SCAN+rVV10 single point with band energies, 2 runs (24 atoms, 48 k-points): 7 s (bands at 30 k-points) and 18 s (bands at 176 k-points) on 16 vCPUs (AMD EPYC).", "Together these used 27 vCPU-minutes."]}}